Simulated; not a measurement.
{"formula": "SrLaN2", "space_group": "C2/m", "property": "plasma frequency and Fermi velocity", "method": {"name": "r²SCAN", "program": "The DFT code and BoltzTraP2 26.3.1", "known_error": "In our tests on 28 metals, its plasma frequencies missed the measured ones by 13% in the median and were mostly too high, most of all in the magnets Fe and FeSn, at 1.7 and 2.6 times the measured."}, "notes": ["BoltzTraP2 interpolated the bands from 900 irreducible k-points. The sums over the Fermi surface are at 300 K, without spin–orbit coupling. The plasma frequency is Drude's, unscreened. All electrons are taken to have one mean free path λ, which isn't calculated. Correlations that make electrons heavier are left out.", "These are the figures of the magnetic order that is given, and can change much with that order."], "caution": "Some of these results are doubtful; see the notes after them.", "structure": {"cell": {"a": 12.875, "b": 3.727, "c": 6.627, "beta": 92.62}, "sites": [["Sr", "4i", 0.1293, 0, 0.4124], ["La", "4i", 0.3595, 0, 0.1129], ["N", "4i", 0.24, 0, 0.7769], ["N", "4i", 0.4759, 0, 0.4081]], "relaxed_in": "r²SCAN", "starting_structure": "a calculated one, made by putting other elements into a structure from the Materials Project or the Crystallography Open Database and relaxing it with the learned potential PET-OMat"}, "values": {"plasma_frequency_eV": 1.18, "rms_fermi_velocity_1e5_m_per_s": 2.24, "resistivity_times_mean_free_path_1e-16_ohm_m2": 85.7, "lowest_plasma_frequency_eV": 0.78, "highest_plasma_frequency_eV": 1.54, "resistivity_times_mean_free_path_along_best_axis_1e-16_ohm_m2": 50.2, "resistivity_times_mean_free_path_along_worst_axis_1e-16_ohm_m2": 148, "spin_polarisation_of_current_percent": 100}, "ground_state": {"method": "r²SCAN", "program": "dft", "energy_above_hull_meV_per_atom": 43, "magnetic_order": "ferrimagnetic"}, "notes_on_the_results": {"notes": ["Those differ slightly, which adds to the error of any difference between the runs, and can by itself fail a check.", "The plasma frequency is 1.54 eV along b, 1.08 normal to the ab plane and 0.78 along a, with a root mean square of 1.18.", "The resistivity times λ is 50.2 × 10⁻¹⁶ Ω m² along b, 120 at 11° from the normal to the ab plane and 148 at 11° from a, with a harmonic mean of 85.7.", "The mean plasma frequency is 0.02 eV for the spin of the positive moments and 1.18 eV for the spin of the negative moments, which add in squares. In these sums the two spins have 0.00 and 0.21 states per eV and atom. With one relaxation time, the current's spin polarisation is 100%, in favour of the spin of the negative moments.", "In this method it has few carriers, whose number rests on a slight overlap of the bands, so these figures are only rough.", "The remaining notes are on the crystal's structure and ground state.", "DFT often gives a metal weak moments that the real one lacks, so this one's may not be real.", "The ground state's bands, in r²SCAN, touch or overlap only slightly, and that functional can close a real gap."]}, "run_times": {"this_property": ["r²SCAN single point with band energies, 6 runs (8 atoms, 600 k-points, spin-polarised): from 24 s (bands at 138 k-points) to 33 s (bands at 900 k-points) on 16 vCPUs (AMD EPYC), summing to 2.8 min.", "r²SCAN single point with band energies, 5 runs (8 atoms, 600 k-points, spin-polarised): from 52 s (bands at 320 k-points) to 79 s (bands at 900 k-points) on 16 vCPUs (AMD EPYC), summing to 5.2 min.", "BoltzTraP2, band interpolation and Boltzmann transport, 3 runs (8 atoms, 4 bands): from 3 s (138 irreducible k-points) to 5 s (900 irreducible k-points) on 4 vCPUs (AMD EPYC), summing to 11 s.", "Together these used 2.1 vCPU-hours."]}}